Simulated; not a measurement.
{"formula": "Ca2PtGaO6", "space_group": "P2_1/c", "property": "band gap", "method": {"name": "HSE06, without phonons or spin–orbit coupling, but for the values that name the coupling", "program": "dft", "known_error": "In our tests HSE06 closed several narrow gaps, of up to 0.3 eV, and an optical one of 0.75 eV. A zero can also be false where the real crystal has a lower symmetry."}, "notes": ["The calculation keeps the crystal's symmetry, so it could miss a gap that needs orbitals or charges to order, or atoms to pair."], "values": {"band_gap_eV": 0.0, "band_gap_with_spin_orbit_eV": 0.0}, "structure": {"cell": {"a": 5.36, "b": 5.5, "c": 9.304, "beta": 125.08}, "sites": [["Ca", "4e", 0.2364, 0.056, 0.75], ["Pt", "2a", 0, 0, 0], ["Ga", "2d", 0.5, 0, 0.5], ["O", "4e", 0.1525, 0.2015, 0.4531], ["O", "4e", 0.2526, 0.7041, 0.4517], ["O", "4e", 0.3439, 0.025, 0.2515]], "relaxed_in": "r²SCAN", "starting_structure": "a calculated one from the Alexandria database"}, "ground_state": {"method": "r²SCAN", "program": "dft", "energy_above_hull_meV_per_atom": 49, "band_gap_eV": 0.0, "band_gap_with_spin_orbit_eV": 0.0, "magnetic_order": "none"}, "notes_on_the_results": {"notes": ["When HSE06 is made self-consistent with spin–orbit coupling, there is still no gap."]}, "run_times": {"this_property": ["HSE06 single point with band energies (20 atoms, 64 k-points, bands at 6 k-points): 51 s on 16 vCPUs (AMD EPYC).", "HSE06 single point (20 atoms, 64 k-points): 33 s on 16 vCPUs (AMD EPYC).", "r²SCAN+SOC single point with band energies (20 atoms, 108 k-points, with a search for the band edges over many further k-points): 33 s on 16 vCPUs (AMD EPYC).", "HSE06+SOC single point (20 atoms, 64 k-points): 6.3 min on 16 vCPUs (AMD EPYC).", "Together these used 2.2 vCPU-hours."]}}